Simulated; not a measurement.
{"formula": "Na2Cu3Ge4O12", "space_group": "P-1", "property": "infrared spectrum", "method": {"name": "r²SCAN, from the harmonic vibrations at Γ and the Born charges, with those charges from Berry phases, and with the electronic permittivity in HSE06", "program": "dft", "known_error": "In our tests of r²SCAN on 200 measured infrared and Raman lines of 41 crystals, half of the frequencies were within 1.6% and nine in ten within 7%, soft ones worst, but no intensity was compared with a measurement; none of those tests was on a magnet."}, "notes": ["In our tests HSE06's electronic permittivity was 5% below the measured one in MnO, and 7 to 25% below PBEsol+U's in four oxides.", "By symmetry, the optical modes are 30Ag, seen in Raman spectra alone; and 30Au, seen in infrared spectra alone.", "Only a few kinds of bond are examined in naming a mode's motion, so it may also stretch others.", "The lines are at their harmonic, transverse frequencies. Stability away from Γ wasn't calculated. Intensities are areas, averaged over directions and for a mole of the formula as it's written. A relative one has the largest as 100, and is null where symmetry forbids the line. Only the main shares of the kinetic energy are given.", "The remaining notes are on the crystal's structure and ground state.", "r²SCAN can choose the wrong magnetic order, or give one to a crystal that really has none."], "caution": "The crystal's structure or ground state is in some doubt; see the notes after the results.", "structure": {"cell": {"a": 5.49, "b": 6.261, "c": 7.665, "alpha": 87.75, "beta": 77.62, "gamma": 87.68}, "sites": [["Na", "2i", 0.0892, 0.2467, 0.5949], ["Cu", "1a", 0, 0, 0], ["Cu", "2i", 0.4934, 0.8386, 0.1785], ["Ge", "2i", 0.2447, 0.3964, 0.1823], ["Ge", "2i", 0.3072, 0.7804, 0.6275], ["O", "2i", 0.0632, 0.5964, 0.6802], ["O", "2i", 0.2344, 0.9927, 0.7749], ["O", "2i", 0.2678, 0.171, 0.0517], ["O", "2i", 0.2789, 0.6528, 0.0922], ["O", "2i", 0.298, 0.8826, 0.4159], ["O", "2i", 0.4163, 0.3619, 0.3559]], "relaxed_in": "r²SCAN", "starting_structure": "a measured one from the Crystallography Open Database"}, "values": {"infrared_active_lines": 30, "strongest_line_cm-1": 739, "its_intensity_km_per_mol": 2279, "total_intensity_km_per_mol": 11108, "highest_polar_longitudinal_frequency_cm-1": 916, "lines": [{"frequency_cm-1": 66, "symmetry": "Ag", "relative_intensity": null, "raman_active": true, "kinetic_energy": "Ge 58%, O 31%"}, {"frequency_cm-1": 73, "symmetry": "Au", "relative_intensity": 8, "raman_active": false, "kinetic_energy": "O 53%, Na 23%"}, {"frequency_cm-1": 77, "symmetry": "Ag", "relative_intensity": null, "raman_active": true, "kinetic_energy": "Ge 51%, O 36%"}, {"frequency_cm-1": 100, "symmetry": "Au", "relative_intensity": 0, "raman_active": false, "kinetic_energy": "Cu 77%"}, {"frequency_cm-1": 109, "symmetry": "Ag", "relative_intensity": null, "raman_active": true, "kinetic_energy": "Cu 57%, O 20%"}, {"frequency_cm-1": 121, "symmetry": "Ag", "relative_intensity": null, "raman_active": true, "kinetic_energy": "O 61%, Ge 19%"}, {"frequency_cm-1": 132, "symmetry": "Au", "relative_intensity": 2, "raman_active": false, "kinetic_energy": "O 36%, Cu 35%, Ge 16%"}, {"frequency_cm-1": 136, "symmetry": "Ag", "relative_intensity": null, "raman_active": true, "kinetic_energy": "Ge 36%, O 24%, Cu 20%"}, {"frequency_cm-1": 139, "symmetry": "Au", "relative_intensity": 0, "raman_active": false, "kinetic_energy": "O 43%, Cu 26%, Ge 24%"}, {"frequency_cm-1": 163, "symmetry": "Au", "relative_intensity": 0, "raman_active": false, "kinetic_energy": "Na 33%, O 29%, Cu 26%"}, {"frequency_cm-1": 165, "symmetry": "Ag", "relative_intensity": null, "raman_active": true, "kinetic_energy": "Cu 42%, O 26%, Na 21%"}, {"frequency_cm-1": 174, "symmetry": "Au", "relative_intensity": 0, "raman_active": false, "kinetic_energy": "O 33%, Cu 31%, Na 22%"}, {"frequency_cm-1": 182, "symmetry": "Ag", "relative_intensity": null, "raman_active": true, "kinetic_energy": "Cu 40%, Na 31%, O 22%"}, {"frequency_cm-1": 186, "symmetry": "Ag", "relative_intensity": null, "raman_active": true, "kinetic_energy": "Na 44%, O 32%"}, {"frequency_cm-1": 188, "symmetry": "Au", "relative_intensity": 4, "raman_active": false, "kinetic_energy": "Na 36%, O 27%, Cu 20%"}, {"frequency_cm-1": 189, "symmetry": "Ag", "relative_intensity": null, "raman_active": true, "kinetic_energy": "O 49%, Ge 22%, Cu 16%"}, {"frequency_cm-1": 207, "symmetry": "Au", "relative_intensity": 0, "raman_active": false, "kinetic_energy": "Cu 55%, Na 22%"}, {"frequency_cm-1": 217, "symmetry": "Ag", "relative_intensity": null, "raman_active": true, "kinetic_energy": "Ge 63%, O 21%"}, {"frequency_cm-1": 218, "symmetry": "Au", "relative_intensity": 5, "raman_active": false, "kinetic_energy": "O 55%, Ge 25%"}, {"frequency_cm-1": 227, "symmetry": "Au", "relative_intensity": 7, "raman_active": false, "kinetic_energy": "O 40%, Ge 30%, Cu 16%"}, {"frequency_cm-1": 234, "symmetry": "Ag", "relative_intensity": null, "raman_active": true, "kinetic_energy": "O 39%, Na 37%"}, {"frequency_cm-1": 242, "symmetry": "Au", "relative_intensity": 5, "raman_active": false, "kinetic_energy": "O 34%, Cu 31%, Ge 22%"}, {"frequency_cm-1": 254, "symmetry": "Ag", "relative_intensity": null, "raman_active": true, "kinetic_energy": "O 39%, Ge 30%, Na 26%"}, {"frequency_cm-1": 256, "symmetry": "Au", "relative_intensity": 6, "raman_active": false, "kinetic_energy": "Ge 33%, O 33%, Na 24%"}, {"frequency_cm-1": 260, "symmetry": "Ag", "relative_intensity": null, "raman_active": true, "kinetic_energy": "O 56%, Ge 23%, Na 19%"}, {"frequency_cm-1": 260, "symmetry": "Au", "relative_intensity": 12, "raman_active": false, "kinetic_energy": "O 54%, Ge 30%"}, {"frequency_cm-1": 279, "symmetry": "Ag", "relative_intensity": null, "raman_active": true, "kinetic_energy": "O 57%, Ge 29%"}, {"frequency_cm-1": 284, "symmetry": "Au", "relative_intensity": 10, "raman_active": false, "kinetic_energy": "O 45%, Na 28%, Ge 21%"}, {"frequency_cm-1": 289, "symmetry": "Au", "relative_intensity": 2, "raman_active": false, "kinetic_energy": "O 42%, Cu 21%, Na 19%"}, {"frequency_cm-1": 298, "symmetry": "Ag", "relative_intensity": null, "raman_active": true, "kinetic_energy": "O 68%, Ge 21%"}, {"frequency_cm-1": 307, "symmetry": "Au", "relative_intensity": 7, "raman_active": false, "kinetic_energy": "O 46%, Cu 43%"}, {"frequency_cm-1": 319, "symmetry": "Ag", "relative_intensity": null, "raman_active": true, "kinetic_energy": "O 56%, Ge 20%"}, {"frequency_cm-1": 338, "symmetry": "Ag", "relative_intensity": null, "raman_active": true, "kinetic_energy": "O 74%"}, {"frequency_cm-1": 344, "symmetry": "Au", "relative_intensity": 14, "raman_active": false, "kinetic_energy": "O 72%, Ge 18%"}, {"frequency_cm-1": 345, "symmetry": "Ag", "relative_intensity": null, "raman_active": true, "kinetic_energy": "O 86%"}, {"frequency_cm-1": 364, "symmetry": "Au", "relative_intensity": 4, "raman_active": false, "kinetic_energy": "O 68%, Cu 17%"}, {"frequency_cm-1": 408, "symmetry": "Au", "relative_intensity": 7, "raman_active": false, "kinetic_energy": "O 70%, Ge 15%, Cu 15%"}, {"frequency_cm-1": 426, "symmetry": "Ag", "relative_intensity": null, "raman_active": true, "kinetic_energy": "O 74%"}, {"frequency_cm-1": 431, "symmetry": "Ag", "relative_intensity": null, "raman_active": true, "kinetic_energy": "O 86%"}, {"frequency_cm-1": 443, "symmetry": "Au", "relative_intensity": 33, "raman_active": false, "kinetic_energy": "O 76%, Cu 18%"}, {"frequency_cm-1": 456, "symmetry": "Ag", "relative_intensity": null, "raman_active": true, "kinetic_energy": "O 78%, Cu 15%"}, {"frequency_cm-1": 483, "symmetry": "Au", "relative_intensity": 21, "raman_active": false, "kinetic_energy": "O 74%, Ge 21%"}, {"frequency_cm-1": 489, "symmetry": "Au", "relative_intensity": 19, "raman_active": false, "kinetic_energy": "O 63%, Ge 36%"}, {"frequency_cm-1": 500, "symmetry": "Ag", "relative_intensity": null, "raman_active": true, "kinetic_energy": "O 63%, Ge 37%"}, {"frequency_cm-1": 508, "symmetry": "Au", "relative_intensity": 36, "raman_active": false, "kinetic_energy": "O 77%"}, {"frequency_cm-1": 516, "symmetry": "Ag", "relative_intensity": null, "raman_active": true, "kinetic_energy": "O 82%, Ge 15%"}, {"frequency_cm-1": 525, "symmetry": "Au", "relative_intensity": 9, "raman_active": false, "kinetic_energy": "O 88%"}, {"frequency_cm-1": 543, "symmetry": "Ag", "relative_intensity": null, "raman_active": true, "kinetic_energy": "O 88%"}, {"frequency_cm-1": 721, "symmetry": "Ag", "relative_intensity": null, "raman_active": true, "kinetic_energy": "O 90%", "motion": "stretches Ge–O"}, {"frequency_cm-1": 739, "symmetry": "Au", "relative_intensity": 100, "raman_active": false, "kinetic_energy": "O 85%", "motion": "stretches Ge–O"}, {"frequency_cm-1": 758, "symmetry": "Ag", "relative_intensity": null, "raman_active": true, "kinetic_energy": "O 84%, Ge 16%", "motion": "stretches Ge–O"}, {"frequency_cm-1": 764, "symmetry": "Au", "relative_intensity": 66, "raman_active": false, "kinetic_energy": "O 91%", "motion": "stretches Ge–O"}, {"frequency_cm-1": 780, "symmetry": "Au", "relative_intensity": 41, "raman_active": false, "kinetic_energy": "O 91%", "motion": "stretches Ge–O"}, {"frequency_cm-1": 783, "symmetry": "Ag", "relative_intensity": null, "raman_active": true, "kinetic_energy": "O 87%", "motion": "stretches Ge–O"}, {"frequency_cm-1": 790, "symmetry": "Ag", "relative_intensity": null, "raman_active": true, "kinetic_energy": "O 86%", "motion": "stretches Ge–O"}, {"frequency_cm-1": 800, "symmetry": "Au", "relative_intensity": 16, "raman_active": false, "kinetic_energy": "O 86%", "motion": "stretches Ge–O"}, {"frequency_cm-1": 813, "symmetry": "Au", "relative_intensity": 36, "raman_active": false, "kinetic_energy": "O 88%", "motion": "stretches Ge–O"}, {"frequency_cm-1": 830, "symmetry": "Ag", "relative_intensity": null, "raman_active": true, "kinetic_energy": "O 91%", "motion": "stretches Ge–O"}, {"frequency_cm-1": 881, "symmetry": "Au", "relative_intensity": 17, "raman_active": false, "kinetic_energy": "O 97%", "motion": "stretches Ge–O"}, {"frequency_cm-1": 884, "symmetry": "Ag", "relative_intensity": null, "raman_active": true, "kinetic_energy": "O 96%", "motion": "stretches Ge–O"}]}, "ground_state": {"method": "r²SCAN", "program": "dft", "energy_above_hull_meV_per_atom": 32, "magnetic_order": "ferrimagnetic", "kind_of_order_is_decided_in_this_method": false}, "notes_on_the_results": {"notes": ["The Born charges, as means over directions and each element's atoms, are 1.10 for Na, 1.85 for Cu, 3.48 for Ge and −1.81 for O. A line's dipole needn't follow from the mean Born charges, since their principal values run from 1.02 to 2.47 for Cu and from −3.27 to −1.04 for O.", "The remaining notes are on the crystal's structure and ground state.", "The magnetic order is undecided, since the lowest states are too close to rank with confidence.", "The gap depends on the order: in r²SCAN and on the same k-points, another state, with opposed spins and no net moment, has a gap that is 0.14 eV wider.", "Without a U, the gap in r²SCAN of a compound with moments on an open d shell can be several times too narrow."]}, "run_times": {"this_property": ["r²SCAN finite-difference Γ-point phonons with their ground state (21 atoms, 60 k-points, spin-polarised): 12 min on 16 vCPUs (Intel Xeon).", "r²SCAN single point with Berry-phase polarisation, 64 runs (21 atoms, 120 k-points, spin-polarised): 21 to 82 s each on 16 vCPUs (Intel Xeon), summing to 49 min.", "HSE06 single point (21 atoms, 24 k-points, spin-polarised): 66 s on 16 vCPUs (Intel Xeon).", "HSE06 DFPT permittivity and Born charges with their ground state (21 atoms, 24 k-points, further k-points of its own for the field's response, spin-polarised): 8.3 min on 32 vCPUs (Intel Xeon).", "Together these used 21 vCPU-hours."]}}